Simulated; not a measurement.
{"formula": "Sr2Ni4ZnSb3", "space_group": "P-4m2", "property": "plasma frequency and Fermi velocity", "method": {"name": "r²SCAN", "program": "The DFT code and BoltzTraP2 26.3.1", "known_error": "In our tests on 28 metals, its plasma frequencies missed the measured ones by 13% in the median and were mostly too high, most of all in the magnets Fe and FeSn, at 1.7 and 2.6 times the measured."}, "notes": ["BoltzTraP2 interpolated the bands from 660 irreducible k-points. The sums over the Fermi surface are at 300 K, without spin–orbit coupling. The plasma frequency is Drude's, unscreened. All electrons are taken to have one mean free path λ, which isn't calculated. Correlations that make electrons heavier are left out."], "values": {"plasma_frequency_eV": 3.95, "rms_fermi_velocity_1e5_m_per_s": 4.74, "resistivity_times_mean_free_path_1e-16_ohm_m2": 15.8, "lowest_plasma_frequency_eV": 3.25, "highest_plasma_frequency_eV": 4.26, "resistivity_times_mean_free_path_along_best_axis_1e-16_ohm_m2": 13.3, "resistivity_times_mean_free_path_along_worst_axis_1e-16_ohm_m2": 25.4}, "structure": {"cell": {"a": 4.419, "c": 10.083}, "sites": [["Sr", "2g", 0, 0.5, 0.2474], ["Ni", "1a", 0, 0, 0], ["Ni", "1b", 0.5, 0.5, 0], ["Ni", "2g", 0, 0.5, 0.6177], ["Zn", "1c", 0.5, 0.5, 0.5], ["Sb", "1d", 0, 0, 0.5], ["Sb", "2g", 0, 0.5, 0.8715]], "relaxed_in": "r²SCAN", "starting_structure": "a calculated one from the Alexandria database"}, "ground_state": {"method": "r²SCAN", "program": "dft", "energy_above_hull_meV_per_atom": 38, "magnetic_order": "none"}, "notes_on_the_results": {"notes": ["The plasma frequency is 4.26 eV in the ab plane and 3.25 along c, with a root mean square of 3.95. On their own k-mesh, these sums have 0.52 states per eV and atom at the Fermi level.", "The resistivity times λ is 13.3 × 10⁻¹⁶ Ω m² in the ab plane and 25.4 along c, with a harmonic mean of 15.8."]}, "run_times": {"this_property": ["r²SCAN single point with band energies (10 atoms, 256 k-points, bands at 50 k-points): 35 s on 4 vCPUs (AMD EPYC).", "r²SCAN single point with band energies, 6 runs (10 atoms, 256 k-points): from 16 s (bands at 115 k-points) to 38 s (bands at 320 k-points) on 16 vCPUs (AMD EPYC), summing to 2.9 min.", "BoltzTraP2, band interpolation and Boltzmann transport, 4 runs (10 atoms, 7 bands): from 3 s (50 irreducible k-points) to 7 s (660 irreducible k-points) on 4 vCPUs (AMD EPYC), summing to 18 s.", "Together these used 49 vCPU-minutes."]}}